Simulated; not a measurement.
{"formula": "Mn4AsP3", "space_group": "Pmm2", "property": "altermagnetism and spin splitting", "method": {"name": "r²SCAN", "program": "dft", "known_error": "Its classing of a given order agreed with a second analysis for all 137 antiferromagnets in our tests, so it is as sure as the calculated order and structure."}, "notes": ["These values belong to the calculated collinear order, which may well not be the real one, and another order would have others.", "The remaining notes are on the crystal's structure and ground state.", "r²SCAN can give a metal moments that are too large, or that the real one lacks, and can choose the wrong order.", "r²SCAN's large moments on Mn made several metals' volumes over 5% too large in our tests."], "structure": {"cell": {"a": 3.517, "b": 5.656, "c": 6.032}, "sites": [["Mn", "2g", 0, 0.2543, 0], ["Mn", "2h", 0.5, 0.2576, 0.4797], ["As", "1a", 0, 0, 0.6544], ["P", "1b", 0, 0.5, 0.3262], ["P", "1c", 0.5, 0, 0.1547], ["P", "1d", 0.5, 0.5, 0.8209]], "relaxed_in": "r²SCAN", "starting_structure": "a calculated one from the Materials Project"}, "values": {"is_altermagnet": false, "largest_spin_moment_within_a_sphere_μB": 3.26, "best_other_order_less_best_altermagnet_meV_per_magnetic_atom": -24}, "ground_state": {"method": "r²SCAN", "program": "dft", "energy_above_hull_meV_per_atom": 28, "magnetic_order": "antiferromagnetic"}, "notes_on_the_results": {"notes": ["In the calculated order, spins are opposed in all of the Mn2–Mn2 pairs at 2.74 Å and in all of the Mn1–Mn1 pairs at 2.78 Å. An element's sites are numbered as they come in the structure. The real crystal's pattern can be another.", "It isn't an altermagnet, since a translation takes one spin's atoms to the other's, which makes the two spins' bands the same at every k-point. Of the orders that were searched, the best altermagnet lies 24 meV per Mn higher.", "The remaining notes are on the crystal's structure and ground state.", "The crystal's relaxation began in space group Pm with 8 atoms in the primitive cell, and ended within 0.03 Å of the higher symmetry of space group Pmm2.", "Another structure of this formula, one from the Materials Project in space group Pmm2 too but with its atoms arranged differently, lies 12 meV per atom below the crystal."]}}